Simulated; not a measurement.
{"formula": "RuAsSe", "space_group": "P2_1", "property": "point defect", "of": {"defect": "Se vacancy", "site": ["Se", "2a", 0.3461, 0.8808, 0.8799]}, "method": {"name": "r²SCAN supercell at one k-point, searched from several starting structures in PBEsol, corrected for its size, and set against HSE06's band edges", "program": "VASP 6.6.1, with our DFT code for the band edges and the permittivity, and pydefect 0.10.1 for the correction", "known_error": "Seven anion vacancies' levels were 0.6 eV from measured ones on average; formation energies were 0.5 eV off for Schottky and Frenkel pairs, nearly all in halides, and a like calculation of neutral oxygen vacancies was 0.8 eV off."}, "notes": ["This method has missed carriers that trap themselves on low-spin Co in its oxides, so it may miss one on Ru here, and a level near a band edge may in truth be deeper."], "caution": "Some of these results are doubtful; see the notes after them.", "structure": {"cell": {"a": 6.12, "b": 6.09, "c": 6.201, "beta": 112.98}, "sites": [["Ru", "2a", 0.2243, 0, 0.4571], ["Ru", "2a", 0.2247, 0.4985, 0.9591], ["As", "2a", 0.1553, 0.1397, 0.0737], ["As", "2a", 0.3501, 0.6332, 0.3758], ["Se", "2a", 0.1603, 0.3748, 0.5672], ["Se", "2a", 0.3461, 0.8808, 0.8799]], "relaxed_in": "r²SCAN", "starting_structure": "a calculated one from the Open Quantum Materials Database"}, "values": {"host_band_gap_eV": 1.69, "stable_charges": [0, -1, -2], "further_charges_may_be_stable": true, "transition_levels": [{"charges": "0/-1", "above_valence_band_eV": 1.25, "below_conduction_band_eV": 0.44}, {"charges": "-1/-2", "above_valence_band_eV": 1.29, "below_conduction_band_eV": 0.4}], "formation_energy_with_fermi_level_at_valence_band_top_eV": {"+2": 2.47, "0": 2.43, "-1": 3.68, "-2": 4.97}, "formation_energy_with_fermi_level_in_mid_gap_eV": 2.43, "growth_for_these_energies": {"favours_the_defect": "most", "chemical_potentials_from_elements_at_0_K_eV": {"Se": -0.86}, "in_equilibrium_with": ["elemental Ru", "solid RuAs₂ from the Materials Project"]}, "opposite_growth": {"chemical_potentials_from_elements_at_0_K_eV": {"Se": -0.15}, "in_equilibrium_with": ["solid RuSe₂ from the Materials Project", "solid As₂Se₃ from the Materials Project"], "adds_to_formation_energy_eV": 0.7}, "unpaired_electrons": {"0": 0, "-1": 1, "-2": 2}}, "ground_state": {"method": "r²SCAN", "program": "our DFT code", "energy_above_hull_meV_per_atom": 33, "magnetic_order": "none"}, "notes_on_the_results": {"notes": ["Charges from +2 to −4 were calculated, in a supercell of 72 atoms whose images lie 11.5 Å apart. There, at one mean-value k-point, away from Γ, VASP relaxed 21 defect structures with PBEsol, and then, with r²SCAN, the best at each charge that the defect held. A relaxation stops, often at its first step in the second functional, once it is predicted to gain under 4 meV more in the first or 8 meV in the second, and that gain is counted. One that runs out of steps may have up to 50 meV left. The size correction (after Kumagai and Oba) uses a static permittivity of 23 to 26 by axis. Of two sites it is on the one that is lowest at a charge of 0, by 0.73 eV in PBEsol. Its other charges were started only there, and on another site its levels may differ.", "Aligned by the mean electrostatic potential, HSE06's valence-band top lies 0.40 eV below r²SCAN's, and its conduction-band bottom 0.24 eV above r²SCAN's, whose gap is 1.04 eV with the supercell's settings. Unless it is said below, a deep level stays put while those edges move, so its depth changes by that edge's shift.", "No positive state was found to be stable in the gap (though the crossing (+2/0) lies only 0.02 eV inside the valence band). At a charge of −1 and −2 the electron has a wide orbital made of the band's own states, so that electron's energy is counted from the conduction-band bottom, and moves with it from r²SCAN to HSE06.", "At a charge of 0, its 3 nearest Ru (at first 2.52 to 2.55 Å away) move about 0.05 Å outwards, and its nearest As (at first 2.53 Å away) moves about 0.15 Å outwards. At a charge of −1, with one unpaired electron and 51% of the atoms' spin on two Ru and one As, its 3 nearest Ru (at first 2.52 to 2.55 Å away) move about 0.05 Å outwards, and its nearest As (at first 2.53 Å away) moves about 0.1 Å inwards. At a charge of −2, with two unpaired electrons and 51% of the atoms' spin on two Ru, its 3 nearest Ru (at first 2.52 to 2.55 Å away) move about 0.05 Å outwards, and its nearest As (at first 2.53 Å away) moves about 0.25 Å inwards.", "The following capture's numbers are only for information, and aren't settled, since a carrier has a wide orbital, which so small a cell confines. At a charge of −1 the defect can capture a hole from the valence-band top, which frees 1.25 eV. The atoms then move, by 2.3 amu^½ Å in mass-weighted distance, and give 0.11 eV to phonons, so the emission peaks at 1.14 eV. Of that relaxation, 0.02 eV is the correction for the cell's size, mostly for the ions' polarisation beyond it. The motion and its forces are only those within the cell. By the forces that set off that motion, the phonons' mean energy is 20 meV, and so the Huang–Rhys factor is 5.5. That makes the band 0.11 eV wide at half its height in the cold, and 0.18 eV at 300 K. The two states' parabolas cross 3.0 eV up, which is the classical barrier to capture without light. Any error in HSE06's gap passes into these energies.", "These further numbers aren't settled. A state at a charge of +1 isn't counted, since a carrier is too loosely held for this method to be trusted on its energy. If it is counted, then by r²SCAN's own states, at +2, +1, 0, −1, −2, −3 and −4, (+1/0) lies 0.10 eV above the valence-band top. A carrier in a wide orbital is counted from its band edge there, and moves with it from r²SCAN to HSE06. The energy of so spread a hole depends on the cell. At its one k-point, the perfect crystal's highest filled level lies 0.18 eV below the valence-band top.", "With the Fermi level at the valence-band top, the formation energy is 6.88 eV at a charge of −3 and 8.94 eV at −4. By these runs those charges are never stable, and in a larger cell the defect may not keep them.", "At a charge of +2, where it isn't stable, the last carriers may be the band's own, which only so small a cell holds near the defect. The charge −1 is stable by only 0.02 eV, which is within this method's error, so it may not be stable at all. Each charge's spin was chosen at a k-point that splits degenerate levels, and in PBEsol unless another came close there, so a higher one may be the true one.", "The remaining notes are on the crystal's structure and ground state.", "The crystal lies 33 meV per atom above another structure of this formula, one from our own calculations in space group P2_1/c.", "At its size, the gap in r²SCAN is typically 20 to 40% too narrow, by our tests, and can be under half the real one."]}, "run_times": {"this_property": ["Our DFT code, r²SCAN single point (12 atoms, 48 k-points): 19 s on 4 vCPUs (Intel Xeon).", "Our DFT code, HSE06 single point with band energies (12 atoms, 72 k-points, bands at 6 k-points): 4.7 min on 16 vCPUs (Intel Xeon).", "Our DFT code, r²SCAN single point with band energies (12 atoms, 96 k-points, bands at 4 k-points): 29 s on 4 vCPUs (Intel Xeon).", "Our DFT code, r²SCAN DFPT Γ-point phonons, permittivity and Born charges with their ground state (12 atoms, 5×5×5 k-mesh, further k-points of its own for the field's response): 3.1 min on 16 vCPUs (Intel Xeon).", "pydefect, finite-size charge corrections, 25 runs: 1 to 3 s each on 4 vCPUs, summing to 58 s.", "Its runs, timed or not, include those on the perfect crystal, and any on an element, but not those behind its hull of competing phases."]}}